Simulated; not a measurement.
{"formula": "ScRh3", "space_group": "Pm-3m", "property": "relaxed structure and ground state", "method": {"name": "vdW-DF2", "program": "VASP 6.6.1", "in_general": "The crystal is relaxed with density functional theory in VASP, a plane-wave PAW code, using vdW-DF2, a nonlocal van der Waals functional, with spin. DFT starts from a learned potential's guess (PET-MAD or PET-OMat) where that lies near the starting structure, and from the starting structure too where the guess goes far. A few collinear magnetic orders are tried wherever a moment survives, and the relaxation keeps the starting symmetry unless such an order lowers it. All this is at 0 K, for perfectly ordered crystals, without zero-point energy, spin–orbit coupling or a Hubbard U. VASP gives the energies, forces and stresses, and our own optimiser moves the atoms and the cell, with the stress corrected for the finite cutoff."}, "structure": {"cell": {"a": 4.03}, "sites": [["Sc", "1a", 0, 0, 0], ["Rh", "3c", 0, 0.5, 0.5]], "relaxed_in": "vdW-DF2", "starting_structure": "a measured one from the Crystallography Open Database", "before_relaxation": {"space_group": "Pm-3m", "cell": {"a": 3.9}, "sites": [["Sc", "1a", 0, 0, 0], ["Rh", "3c", 0, 0.5, 0.5]]}}, "values": {"volume_Å3_per_atom": 16.36, "density_g_per_cm3": 8.98, "formation_energy_eV_per_atom": -0.686, "band_gap_eV": 0.0, "magnetic_order": "none"}, "measured": ["Measured at an unlisted temperature: a = 3.900 Å (Dwight et al., Acta Crystallographica 14, 75, 1961; COD 2310176). The relaxed volume is 10.3% larger."], "notes_on_the_results": {"notes": ["Relaxed ScRh₃: space group Pm-3m, 4 atoms in the primitive cell, 16.36 Å³ per atom, 8.98 g/cm³", "Neighbours: Sc has 12 Rh at 2.85 Å [cuboctahedron]. Rh has 4 Sc at 2.85 Å and 8 Rh at 2.85 Å [cuboctahedron].", "Formation energy: −0.686 eV per atom, from hcp Sc (space group P6_3/mmc) and fcc Rh (space group Fm-3m).", "Magnetism: no moments. No lower state came from starting with parallel or opposed spins.", "Band gap (vdW-DF2): none, so it is a metal. The density of states at the Fermi level, averaged over about 0.1 eV, is 0.96 per eV per atom."]}, "run_times": {"this_calculation": ["VASP, vdW-DF2 single point, 10 runs (light settings): from 20 s (4 atoms, 5×5×5 k-mesh, spin-polarised) to 1.8 min (8 atoms, 6×6×6 k-mesh, spin-polarised) on 16 vCPUs, summing to 8.8 min.", "The learned potential PET-OMat, finite-difference Hessian to precondition DFT's relaxation, 2 runs (4 atoms): 18 to 22 s each on 4 vCPUs (AMD EPYC).", "VASP, vdW-DF2 relaxation, 2 runs (4 atoms, 3 steps): 69 s (500 k-points) and 1.7 min (13×13×13 k-mesh) on 16 vCPUs.", "VASP, vdW-DF2 single point with band energies (4 atoms, 686 k-points, bands at 78 k-points): 42 s on 16 vCPUs (AMD EPYC).", "Together these used 3.3 vCPU-hours."]}}